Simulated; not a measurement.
{"formula": "Sr3In5", "space_group": "Cmcm", "property": "Bader charges", "method": {"name": "r²SCAN, with Bader's analysis of the density", "program": "our DFT code", "known_error": "In our tests on over 100 crystals, our DFT code's and VASP's mean charges of an element differed by 0.01 e in the median, and by about 0.3 e at most, in perchlorates, where our DFT code's match a calculation with all the electrons."}, "notes": ["Sites are numbered by element in the order of the structure's list, and are given only where an element's atoms differ by 0.05 e or more.", "A Bader charge is not an oxidation state: in a salt it's usually smaller, and in an alloy it also counts how the atoms share the space.", "Our own script averages the atoms' charges, and gives any maximum of the density on a bond between two like atoms of a non-metal or metalloid to those atoms.", "Electrons between the atoms, as in an electride, count as an atom's unless the density has a maximum there."], "structure": {"cell": {"a": 4.981, "b": 12.007, "c": 16.772}, "sites": [["Sr", "4c", 0, 0.1347, 0.25], ["Sr", "8f", 0, 0.412, 0.1091], ["In", "4c", 0, 0.8443, 0.25], ["In", "8f", 0, 0.1162, 0.0333], ["In", "8f", 0, 0.2914, 0.6013]], "relaxed_in": "r²SCAN", "starting_structure": "a calculated one from the Materials Cloud three-dimensional crystals database, as copied in the data set Massive Atomic Diversity"}, "values": {"mean_charges_e": {"Sr": 1.33, "In": -0.8}, "charges_of_unlike_sites_e": {"In1": -1.3, "In2": -0.62, "In3": -0.72}, "mean_basin_volumes_Å3": {"Sr": 22.4, "In": 36.7}}, "ground_state": {"method": "r²SCAN", "program": "our DFT code", "energy_above_hull_meV_per_atom": 3, "magnetic_order": "none"}, "run_times": {"this_property": ["Our DFT code, r²SCAN single point with Bader charges (16 atoms, 160 k-points): 16 s on 16 vCPUs (AMD EPYC)."]}}